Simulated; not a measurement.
{"material": "Pmc2₁ AlGaN₂(010) on Pnma NiSi(011)", "what": "A dielectric film's permittivity, and the inverse capacitance of its ideal interface, calculated in r²SCAN+rVV10", "check_against_measurements": "The interface capacitance from this method failed its check against measurements, so it is only an ideal, abrupt interface's and shouldn't be taken for a real device's. On six measured capacitors it did worse than guessing, being about 60 m²/F too low for two of amorphous Al₂O₃, for which sapphire stood in, and from 7 too low to 9 too high for the others. The permittivities were far better than guessing, but also missed the bars that were set beforehand: the static one through a few crystals with soft modes, and the electronic one narrowly.", "cell": {"method": "Both lattices are from r²SCAN+rVV10 in VASP, and the electrode is strained to fit the film. This is the pair's smallest fit, whose faces needn't be those that would grow. The learned potential PET-MAD, with D3's dispersion, relaxed 32 placings and chose the endings and how the two lie. r²SCAN+rVV10 in our DFT code then relaxed the stack to 0.01 eV/Å, within any symmetry that it nearly had, and with the electrode's last 3 Å held where that potential left it. The DFT runs have no spin. It wasn't searched for unstable modes, and nothing tests whether the two would react.", "film": {"bulk_lattice_lengths_A": [3.141, 5.435, 5.088], "atoms": 64, "thickness_between_outer_atoms_A": 20.0, "plane_at_the_interface_before_relaxing": "2 N and 2 Ga"}, "electrode": {"bulk_lattice_lengths_A": [5.109, 3.329, 5.567], "atoms": 32, "thickness_between_outer_atoms_A": 10.6, "plane_at_the_interface_before_relaxing": "2 Si", "strain_in_the_plane": "−0.4% and −3.1%"}, "shortest_distance_across": "1.78 Å, from the electrode's Si to the film's N"}, "warnings": ["The film is one ordered cell that stands in for an alloy, and its face is named on that cell's axes."], "definitions": "The permittivity is along the film's normal. For a film of thickness t, 1/C per area is t/(ε ε₀) plus this one interface's inverse capacitance, and a capacitor's other interface adds its own. t counts from where the film would begin if all its atoms had the density of its middle, and each Å by which that plane is moved into the film adds 11.29/ε m²/F. A negative value only means that the film acts thinner than t. The added oxide thickness is the same quantity in Å of SiO₂. The electrode's imperfect screening is included. A small part of that, the Fermi level's rise within its bands, was worked out from its levels outside the program. Here t counts from 0.60 Å above the electrode's highest atom. Our DFT code's own output counts t from the input's dielectric_boundary, midway between the two sides, and lacks that small part, so it prints another value.", "with_relaxed_ions": {"method": "r²SCAN+rVV10, on 5×4 k-points with 0.15 eV of Gaussian smearing. A charged sheet over the film draws in 3×10¹² electrons per cm², and the values come from a straight line through the potential's change in the film. The ions relax in its field, at 0 K, with the film free along its normal and in shear but clamped in its plane. Constant forces cancel those that the first relaxation left.", "program": "Our DFT code (PAW, 500 eV)", "known_error": "The permittivity was a median of 4% from measurements at room temperature, on 39 crystals, but four of the five measured above 30 came out 18 to 110% too high. The inverse capacitance failed its check, and in trials on about 40 stacks a thicker film, a tighter relaxation or an electrode's finer k-mesh moved it by up to 0.8 m²/F, but for one that then fell into another structure.", "warnings": ["Some of these results are doubtful; see the notes after them."], "errors_from_the_lines_bend_and_any_leak_alone": {"permittivity": 0.2, "inverse_capacitance_m2_per_F": 0.3}, "static_permittivity": 8.76, "inverse_interface_capacitance_m2_per_F": 0.0, "added_oxide_thickness_A": 0.0, "notes_on_the_results": {"warnings": ["The gate stack's results may be inaccurate because the permittivity varies by 1.9% near the middle of the film. Use a thicker film of one material."]}}, "with_frozen_ions": {"method": "r²SCAN+rVV10, on 5×4 k-points with 0.15 eV of Gaussian smearing. A charged sheet over the film draws in 3×10¹² electrons per cm², and the values come from a straight line through the potential's change in the film. The ions are frozen.", "program": "Our DFT code (PAW, 500 eV)", "known_error": "The permittivity was 5% too high on average, against 36 measured crystals. This inverse capacitance wasn't compared with measurements. A k-mesh twice as fine moved it by up to 0.3 m²/F on ten electrodes. VASP repeated it within 0.5 on five of the six stacks that had a value in both codes.", "warnings": ["Some of these results are doubtful; see the notes after them."], "errors_from_the_lines_bend_and_any_leak_alone": {"permittivity": 0.06, "inverse_capacitance_m2_per_F": 0.3}, "electronic_permittivity": 4.75, "inverse_interface_capacitance_m2_per_F": 0.0, "added_oxide_thickness_A": 0.0, "notes_on_the_results": {"warnings": ["The gate stack's results may be inaccurate because the permittivity varies by 1.2% near the middle of the film. Use a thicker film of one material."]}}, "bulk_crystal": {"method": "The dielectric response of the film's bulk crystal in r²SCAN+rVV10, along the film's normal, at 0 K and in a fixed cell", "program": "our DFT code", "known_error": "Against measurements, the electronic value was 5% too high on average (41 crystals). The static one was a median of 5% off (43), but up to 60% too high where a mode is soft, and over three times too high in rutile.", "pressure_at_this_lattice_GPa": -0.4, "static_permittivity": 8.62, "electronic_permittivity": 4.74}, "structure": {"about": "As relaxed above. The first 64 atoms are the film's.", "cell_in_the_plane_A": [[0.0, 5.088], [-6.283, 0.0]], "symbols": "Ga N Al N N Al N Ga Ga N Al N N Al N Ga Ga N Al N N Al N Ga Ga N Al N N Al N Ga Ga N Al N N Al N Ga Ga N Al N N Al N Ga Ga N Al N N Al N Ga Ga N Al N N Al N Ga Si Si Ni Ni Ni Ni Si Si Si Si Ni Ni Ni Ni Si Si Si Si Ni Ni Ni Ni Si Si Si Si Ni Ni Ni Ni Si Si", "positions_A": "-3.32 0.05 37.78; -3.32 1.84 37.98; -1.75 2.41 37.23; -1.75 4.30 37.12; -1.75 1.79 35.38; -1.75 -0.10 35.30; -3.32 4.39 34.47; -3.32 2.43 34.46; -3.32 -0.10 32.61; -3.32 1.85 32.59; -1.75 2.44 31.72; -1.75 4.33 31.68; -1.75 1.78 29.95; -1.75 -0.11 29.91; -3.32 4.40 29.04; -3.32 2.44 29.01; -3.32 -0.10 27.19; -3.32 1.86 27.16; -1.75 2.44 26.28; -1.75 4.33 26.25; -1.75 1.79 24.51; -1.75 -0.11 24.48; -3.32 4.40 23.62; -3.33 2.44 23.59; -3.32 -0.10 21.77; -3.34 1.86 21.74; -1.76 2.44 20.87; -1.75 4.33 20.85; -1.79 1.78 19.13; -1.75 -0.11 19.10; -3.28 4.35 18.14; -3.31 2.32 17.99; -0.17 0.05 37.78; -6.46 1.84 37.98; -4.89 2.41 37.23; -4.89 4.30 37.12; -4.89 1.79 35.38; -4.89 -0.10 35.30; -0.17 4.39 34.47; -0.17 2.43 34.46; -0.18 -0.10 32.61; -0.18 1.85 32.59; -4.89 2.43 31.72; -4.89 4.33 31.68; -4.89 1.78 29.95; -4.89 -0.11 29.91; -0.18 4.40 29.04; -0.18 2.44 29.02; -0.18 -0.10 27.19; -0.18 1.85 27.16; -4.89 2.44 26.29; -4.89 4.33 26.26; -4.89 1.78 24.52; -4.89 -0.11 24.49; -0.17 4.40 23.61; -0.17 2.44 23.58; -6.45 -0.10 21.75; -6.46 1.86 21.72; -4.89 2.43 20.82; -4.88 4.33 20.81; -4.90 1.78 19.04; -4.86 -0.12 19.05; -0.18 4.40 18.21; -0.25 2.40 18.03; -1.68 3.33 6.00; -4.82 2.48 6.00; -6.05 4.20 6.75; -2.91 1.61 6.75; -3.53 4.10 7.04; -0.39 1.71 7.04; -1.64 0.00 7.78; -4.78 0.72 7.78; -0.04 3.26 8.76; -3.18 2.56 8.76; -4.46 4.23 9.58; -1.31 1.59 9.60; -1.89 4.14 9.90; -5.03 1.68 9.91; -6.29 5.08 10.75; -3.14 0.70 10.72; -4.70 3.30 11.67; -1.57 2.59 11.64; -2.81 4.22 12.60; -6.00 1.61 12.44; -0.24 4.13 12.84; -3.41 1.70 12.72; -4.67 0.14 13.60; -1.55 0.77 13.65; -3.23 3.04 14.64; -6.30 2.44 14.62; -1.39 4.18 15.17; -4.51 1.51 15.77; -5.09 4.11 15.41; -1.86 1.61 15.90; -3.19 4.88 16.44; -0.17 0.24 16.65"}, "run_times": ["structure search with the learned potential PET-MAD and D3 (96 atoms): 136 s on 16 vCPUs (Intel Xeon).", "r²SCAN+rVV10 relaxation of the stack in our DFT code (96 atoms): 294 s on 16 vCPUs (AMD EPYC).", "r²SCAN+rVV10 gating of the stack with frozen ions in our DFT code (96 atoms): 362 s on 16 vCPUs (AMD EPYC).", "r²SCAN+rVV10 gating of the stack with relaxed ions in our DFT code (96 atoms): 557 s on 32 vCPUs (AMD EPYC).", "r²SCAN+rVV10 dielectric response of the bulk crystal in our DFT code (8 atoms): 27 s on 16 vCPUs (AMD EPYC)."]}